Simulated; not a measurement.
{"material": "ZnO with Cd on 8.33% of the cation sites, as a (0001) film at -1% biaxial strain", "wanted": "its permittivity, stiffness and piezoelectric constants", "series": ["ZnO with 4 X on cation sites, in a cell of 48 formula units, as a film at -1% strain: the element X changes", "ZnO with 4 Cd on cation sites, in a cell of 48 formula units, as a film: the strain changes", "ZnO with n Cd on cation sites, in a cell of 48 formula units, as a film at -1% strain: the number n changes"], "method": "Plane-wave PAW DFT in our DFT code, at 0 K, in a neutral periodic cell of 48 formula units, Zn44Cd4O48, with a smooth cutoff centred at 570 eV (510 in HSE06). Structures were searched with the learned potential PET-MAD, and relaxed on the forces of r²SCAN+rVV10. The cations are in one fixed quasi-random arrangement. The film is a bulk cell with no surfaces, whose plane is held at this strain from the same composition's stress-free wurtzite phase (positive is tensile). Its height is free. Values in r²SCAN, PBEsol and LDA are each relaxed again in that functional, on its own lattice. Gaps are between the last filled and the first empty level on four k-points that include Γ, after a search for lower electronic states, and HSE06's are on the r²SCAN+rVV10 structures. Optical permittivities and Born charges are by perturbation theory, on k-points that our DFT code refines. The ions' harmonic response, the stiffness and the Berry phases are by finite differences on a shifted 2×2×2 k-mesh.", "definitions": "Permittivities are relative and at fixed strain, stiffnesses are at fixed field, and piezoelectric constants are the proper ones. All are those of one domain, with no part from moving walls, hopping defects or a change of phase. Axis 3 is c, from a cation to the anion that it bonds along c, and the tensors are averaged about it. d33f = e33/C33 and e31f = e31 − e33·C13/C33 are a clamped film's, kt² = e33²/(e33² + ε₀·ε33·C33), and the sound speed is the longitudinal one at open circuit. Stiffnesses are the slopes of the stress in the strained state, and C13 is that of σ3. The effective polar frequency is that at which one vibration with all the Born charges' strength would give the ions' part of the permittivity. The shifts are means along axis 3, for a field or a strain along it, and linearity is tested only there. Coordinations are Hoppe's effective ones.", "known_errors": ["Mean errors of r²SCAN+rVV10 against measurements at room temperature, with marks that were set beforehand: undoped wurtzites' stiffness, 5% on 15 values (mark 10%); undoped wurtzites' piezoelectric constants, 17% on 6 values (mark 20%); undoped wurtzites' static permittivity, 8% on 5 values (mark 15%); d33 in wurtzite alloys other than AlScN, 57% on 4 values (mark 30%), which misses; their gain in d33, 37% on 6 changes with doping (mark 50%); wurtzites' optical permittivity, 12% on 11 values (mark 10%) and 37% on 5 changes with doping (mark 50%), which misses.", "For ZnO and its alloys alone, the sizes were off by these amounts: static permittivity +12 to +18% (2 values); constants e +9 to +43% (3 values); constants d +71 to +122% (2 values); stiffness −19 to +14% (5 values); optical permittivity +13 to +20% (7 values).", "Most alloys' measured values are films' or resonators', and laboratories differ by up to about half, so that error may not all be the method's. Strained films, GaN's piezoelectric constants and hosts other than AlN, GaN and ZnO weren't checked against measurements.", "Against denser k-meshes, in three alloys, the semilocal permittivities, stiffnesses and e33 moved by 0.2% at most, and the shears' e by under 2%.", "In 8 polar cells VASP, along our DFT code's patterns of shifts, differed on average by 12.6% in the ions' part of ε33, 1.2% in e33 and 0.3% in C33.", "In 12 nitride alloys, the standard deviation between two or three quasi-random arrangements was 0 to 8% in e33, 1 to 12% in d33f and 0 to 5% in ε33."], "doubts": ["Some of these results are doubtful; see the notes after them."], "phases": {"wurtzite": {"static_permittivity_33": {"r²SCAN+rVV10": 9.65, "r²SCAN": 9.77, "PBEsol": 11.2, "LDA": 10.44}, "static_permittivity_11": {"r²SCAN+rVV10": 8.91, "r²SCAN": 8.96, "PBEsol": 10.44, "LDA": 9.79}, "optical_permittivity_33": {"r²SCAN+rVV10": 4.69, "r²SCAN": 4.62, "PBEsol": 5.74, "LDA": 5.51}, "optical_permittivity_11": {"r²SCAN+rVV10": 4.58, "r²SCAN": 4.51, "PBEsol": 5.69, "LDA": 5.44}, "e33_C_per_m2": {"r²SCAN+rVV10": 1.24, "r²SCAN": 1.18, "PBEsol": 1.16, "LDA": 1.24}, "e31_C_per_m2": {"r²SCAN+rVV10": -0.75, "r²SCAN": -0.72, "PBEsol": -0.73, "LDA": -0.77}, "e15_C_per_m2": {"r²SCAN+rVV10": -0.58, "r²SCAN": -0.55, "PBEsol": -0.55, "LDA": -0.58}, "d33f_pm_per_V": {"r²SCAN+rVV10": 5.39, "r²SCAN": 5.17, "PBEsol": 5.2, "LDA": 5.03}, "e31f_C_per_m2": {"r²SCAN+rVV10": -1.4, "r²SCAN": -1.32, "PBEsol": -1.32, "LDA": -1.41}, "thickness_coupling_kt2_percent": {"r²SCAN+rVV10": 7.3, "r²SCAN": 6.6, "PBEsol": 5.7, "LDA": 6.3}, "C33_GPa": {"r²SCAN+rVV10": 230, "r²SCAN": 228, "PBEsol": 223, "LDA": 246}, "C11_GPa": {"r²SCAN+rVV10": 203, "r²SCAN": 202, "PBEsol": 195, "LDA": 212}, "C12_GPa": {"r²SCAN+rVV10": 134, "r²SCAN": 129, "PBEsol": 125, "LDA": 139}, "C13_GPa": {"r²SCAN+rVV10": 122, "r²SCAN": 116, "PBEsol": 113, "LDA": 128}, "C44_GPa": {"r²SCAN+rVV10": 32, "r²SCAN": 33, "PBEsol": 32, "LDA": 33}, "sound_speed_along_c_km_per_s": {"r²SCAN+rVV10": 6.45, "r²SCAN": 6.43, "PBEsol": 6.33, "LDA": 6.54}, "gap_eV": {"r²SCAN+rVV10": 1.02, "r²SCAN": 1.07, "PBEsol": 0.55, "LDA": 0.62, "HSE06": 2.34}, "lattice_constants_A": {"r²SCAN+rVV10": [3.224, 5.29], "r²SCAN": [3.234, 5.305], "PBEsol": [3.227, 5.306], "LDA": [3.185, 5.246]}, "what_explains_them_in_r²SCAN+rVV10": {"c_over_a": 1.641, "mean_u": 0.3748, "least_and_most_buckling_of_a_column_A": [0.57, 0.69], "volume_per_cation_site_A3": 23.81, "density_g_per_cm3": 5.948, "by_element": {"Zn": {"coordination": 4.0, "bond_A": 1.963, "bader_charge_e": 1.29, "born_charge_11_33_e": [2.09, 2.16], "shift_against_O_pm_per_MV_per_cm": 0.29, "shift_against_O_pm_per_percent_of_strain": 1.23}, "Cd": {"coordination": 4.0, "bond_A": 2.159, "bader_charge_e": 1.21, "born_charge_11_33_e": [2.19, 2.26], "shift_against_O_pm_per_MV_per_cm": 0.38, "shift_against_O_pm_per_percent_of_strain": 2.44}, "O": {"coordination": 3.9, "bond_A": 1.972, "bader_charge_e": -1.28, "born_charge_11_33_e": [-2.1, -2.17]}}, "mean_stress_in_the_plane_GPa": -2.1, "effective_polar_frequency_11_33_per_cm": [403, 390], "ions'_part_of_the_permittivity_33": {"linear": 4.96, "between fields of ±1 MV/cm": 4.96}, "with_the_ions_clamped": {"e33_C_per_m2": -0.7, "C33_GPa": 319}, "ions'_part_of_e33_C_per_m2": {"linear": 1.94, "between strains of ±0.5%": 1.95}}}}, "changes": {"from": "ZnO with Cd on 8.33% of the cation sites, as a (0001) film at 0% biaxial strain", "the wurtzite phase's static permittivity along c": {"r²SCAN+rVV10": -0.22, "r²SCAN": -0.22, "PBEsol": -0.2, "LDA": -0.18, "methods_agree_on_the_sign": "yes"}, "the wurtzite phase's e33, in C/m²": {"r²SCAN+rVV10": -0.13, "r²SCAN": -0.12, "PBEsol": -0.12, "LDA": -0.11, "methods_agree_on_the_sign": "yes"}, "the wurtzite phase's d33 with its plane clamped, in pm/V": {"r²SCAN+rVV10": -1.16, "r²SCAN": -1.11, "PBEsol": -1.07, "LDA": -0.99, "methods_agree_on_the_sign": "yes"}, "the wurtzite phase's thickness coupling kt², in %": {"r²SCAN+rVV10": -2.0, "r²SCAN": -1.9, "PBEsol": -1.7, "LDA": -1.7, "methods_agree_on_the_sign": "yes"}, "the wurtzite phase's C33, in GPa": {"r²SCAN+rVV10": 21, "r²SCAN": 20, "PBEsol": 19, "LDA": 21, "methods_agree_on_the_sign": "yes"}}, "r²SCAN+rVV10_structure_of_the_wurtzite_phase": {"cell_A": [[9.672, 0.0, 0.0], [0.0, 11.168, 0.0], [0.0, 0.0, 10.581]], "fractional_positions": {"Zn": "0.9988 0.0022 0.9999; 0.1652 0.2497 0.9987; 0.0018 0.1674 0.2514; 0.1626 0.4163 0.2455; 0.9957 0.0001 0.5001; 0.1620 0.2511 0.5015; 0.9998 0.1671 0.7491; 0.1613 0.4160 0.7556; 0.9980 0.5010 0.9999; 0.1641 0.7495 0.9998; 0.0016 0.6664 0.2506; 0.1634 0.9158 0.2442; 0.9951 0.4996 0.5011; 0.1610 0.7511 0.4996; 0.0010 0.6649 0.7487; 0.1613 0.9157 0.7551; 0.3324 0.9997 0.0002; 0.5010 0.2458 0.0039; 0.3299 0.1689 0.2464; 0.5019 0.4116 0.2451; 0.5052 0.2462 0.4947; 0.3305 0.1649 0.7535; 0.3300 0.5022 0.0067; 0.4992 0.7508 0.9941; 0.3305 0.6714 0.2473; 0.5000 0.9205 0.2447; 0.5019 0.7531 0.5063; 0.3290 0.6729 0.7535; 0.5026 0.9175 0.7541; 0.6684 0.0008 0.9996; 0.8335 0.2493 0.9999; 0.6696 0.1650 0.2496; 0.8370 0.4119 0.2500; 0.6722 0.9983 0.4998; 0.8337 0.2487 0.4997; 0.6690 0.1618 0.7491; 0.8375 0.4141 0.7510; 0.6702 0.5001 0.9998; 0.8360 0.7520 0.9955; 0.8368 0.9203 0.2492; 0.6744 0.4976 0.5020; 0.8368 0.7514 0.5043; 0.6697 0.6696 0.7496; 0.8357 0.9178 0.7502", "Cd": "0.3326 0.9998 0.4996; 0.5004 0.4123 0.7546; 0.3331 0.5010 0.4929; 0.6667 0.6691 0.2526", "O": "0.0005 0.0041 0.1850; 0.1645 0.2510 0.1841; 0.9991 0.1649 0.4378; 0.1490 0.4110 0.4298; 0.0003 0.0016 0.6866; 0.1670 0.2508 0.6886; 0.9996 0.1674 0.9350; 0.1658 0.4173 0.9418; 0.9976 0.5014 0.1855; 0.1641 0.7497 0.1847; 0.9977 0.6642 0.4372; 0.1500 0.9118 0.4290; 0.9998 0.4994 0.6869; 0.1636 0.7527 0.6861; 0.0003 0.6656 0.9346; 0.1647 0.9166 0.9410; 0.3305 0.0019 0.1881; 0.5013 0.2443 0.1890; 0.3308 0.1826 0.4310; 0.5180 0.4102 0.4320; 0.3310 0.9966 0.7045; 0.4995 0.2319 0.6799; 0.3330 0.1673 0.9397; 0.4981 0.4160 0.9590; 0.3334 0.5010 0.1955; 0.4870 0.7582 0.1778; 0.3337 0.6862 0.4323; 0.5160 0.9117 0.4296; 0.3184 0.5081 0.6970; 0.4993 0.7507 0.6929; 0.3312 0.6667 0.9395; 0.5010 0.9191 0.9397; 0.6693 0.9999 0.1852; 0.8353 0.2469 0.1858; 0.6713 0.1627 0.4357; 0.8349 0.4128 0.4356; 0.6682 0.9963 0.6862; 0.8326 0.2488 0.6867; 0.6671 0.1670 0.9356; 0.8343 0.4150 0.9365; 0.6706 0.4871 0.1838; 0.8483 0.7585 0.1799; 0.6682 0.6662 0.4568; 0.8345 0.9139 0.4354; 0.6810 0.5055 0.6868; 0.8369 0.7523 0.6904; 0.6678 0.6668 0.9380; 0.8340 0.9188 0.9356"}}, "notes_on_the_results": {"doubts": ["In PBEsol the wurtzite phase's gap is under 0.6 eV, where a functional's error in the gap can weigh heavily on the responses."]}, "run_times": ["one phase's search with PET-MAD, and its r²SCAN+rVV10 relaxations in our DFT code, 2 runs (96 atoms): 58 to 135 s each on 8 vCPUs (AMD EPYC).", "one phase's r²SCAN+rVV10 relaxations in our DFT code as a clamped film, with starts and steps from PET-MAD (96 atoms): 250 s on 8 vCPUs (Intel Xeon).", "r²SCAN+rVV10 relaxations and responses to fields and strains, for 1 phase, in our DFT code (96 atoms): 3,378 s on 16 vCPUs (AMD EPYC).", "the phases relaxed again in r²SCAN, in our DFT code, with steps from PET-MAD (96 atoms): 118 s on 8 vCPUs (Intel Xeon).", "r²SCAN relaxations and responses to fields and strains, for 1 phase, in our DFT code (96 atoms): 97 s on one H100.", "the phases relaxed again in PBEsol, in our DFT code, with steps from PET-MAD (96 atoms): 54 s on 8 vCPUs (AMD EPYC).", "PBEsol relaxations and responses to fields and strains, for 1 phase, in our DFT code (96 atoms): 68 s on one H100.", "the phases relaxed again in LDA, in our DFT code, with steps from PET-MAD (96 atoms): 115 s on 8 vCPUs (Intel Xeon).", "LDA relaxations and responses to fields and strains, for 1 phase, in our DFT code (96 atoms): 63 s on one H100.", "HSE06 single points in our DFT code, with a search for lower electronic states (96 atoms): 13 s on one H100."]}